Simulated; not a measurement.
{"formula": "NbPtGa", "space_group": "P-6m2", "property": "orbital make-up of the electronic states", "method": {"name": "r²SCAN, with Löwdin's projections of the states", "program": "our DFT code", "known_error": "In our tests on 61 crystals, our DFT code and VASP agreed within 0.05 eV on a centre and 1 point on a share nine times in ten, but another choice of orbitals often changes a share by 10 to 60% of itself, and typically moves a centre by 0.1 eV, or by 0.3 for an early metal's d and 0.7 for a metal's p."}, "notes": ["Our DFT code projects the states on free atoms' orbitals, made orthogonal by Löwdin's method, and our own script averages over energy, so counts and shares are approximate.", "A shell's centre is the mean energy of the middle 80% of its filled states, over all its element's atoms, and its marks are the means around their 10% and 90% points. Its count includes its share of the bonds, so a formally empty shell has one too.", "Energies are from the Fermi level, and states are counted down to −12 eV, or −17 for Nb 4d, Ga 4s and Ga 4p. A shell may have gaps between its marks, so its centre is a mean and needn't be a level. Weight in a distant band can pull a mark far out, and the centre too.", "Densities of states are of both spins, and are converged to about 5%, except beside narrow peaks and in dips. Those at the Fermi level are averaged over about 0.1 eV, so beside a steep edge they take in its tail.", "The rest of the states lies in shells that aren't named, such as most elements' outer s, or in no orbital, as between the atoms. Most metals' empty p shells aren't projected on, so their neighbours' counts and shares take in part of that weight.", "These states are calculated without spin–orbit coupling, which would split Pt 5d."], "structure": {"cell": {"a": 4.379, "c": 2.844}, "sites": [["Nb", "1a", 0, 0, 0], ["Pt", "1d", "1/3", "2/3", 0.5], ["Ga", "1f", "2/3", "1/3", 0.5]], "relaxed_in": "r²SCAN", "starting_structure": "a calculated one from the Alexandria database"}, "values": {"filled_shells": {"Nb 4d": {"electrons_per_atom": 4.2, "centre_eV": -2.72, "lower_mark_eV": -6.4, "upper_mark_eV": -0.5}, "Pt 5d": {"electrons_per_atom": 8.8, "centre_eV": -4.41, "lower_mark_eV": -6.0, "upper_mark_eV": -2.4}, "Ga 4s": {"electrons_per_atom": 1.1, "centre_eV": -7.44, "lower_mark_eV": -9.8, "upper_mark_eV": -2.5}, "Ga 4p": {"electrons_per_atom": 2.4, "centre_eV": -3.82, "lower_mark_eV": -7.6, "upper_mark_eV": -0.9}}, "states_at_the_fermi_level_per_eV_per_atom": 0.55, "mean_states_per_eV_per_atom_in_ranges_from_the_fermi_level": {"−1.5 to 0 eV": 0.52, "−0.3 to 0 eV": 0.61, "0 to 0.3 eV": 0.44, "0 to 1.5 eV": 0.76}, "shares_at_the_fermi_level_percent": {"Nb 4d": 48, "Pt 5d": 25, "Ga 4p": 14, "Ga 4s": 4, "the rest": 8}, "states_at_the_fermi_level_per_eV_per_atom_of_its_element": {"Nb 4d": 0.79, "Pt 5d": 0.42, "Ga 4s": 0.062, "Ga 4p": 0.23}}, "ground_state": {"method": "r²SCAN", "program": "our DFT code", "energy_above_hull_meV_per_atom": 87, "magnetic_order": "none"}, "notes_on_the_results": {"notes": ["Within 1.5 eV of the Fermi level the density of states, per eV and atom and averaged over about 0.1 eV, is highest (1.29) at +1.20 eV. It stays above half of that from +0.38 to +1.43 eV. Within 1.5 eV of the Fermi level it is lowest (0.38) at −0.50 eV.", "The remaining notes are on the crystal's structure and ground state.", "The crystal lies 87 meV per atom above another structure of this formula, one from Alexandria in space group F-43m."]}, "run_times": {"this_property": ["Our DFT code, r²SCAN single point with density of states (3 atoms, 972 k-points, 6,647-point k-mesh for the density of states): 17 s on 4 vCPUs (Intel Xeon)."]}}